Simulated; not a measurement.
{"material": "amorphous SiO₂/largely crystalline HfO₂ with an oxide layer of 75% Ge and 25% Y", "family": "dipole layers between amorphous silica and largely crystalline hafnia", "design": {"dopant": "Ge", "codopant": "Y", "share": 25}, "added_cations_1e14_per_cm2": {"Ge": 5.44, "Y": 1.81}, "method": "Learned potentials made this structure. NEP89 quenched the two films, and PET-MAD relaxed them, and then, with every mass set to 25 u, melted the middle of the stack at 5000 K, held it at 3200 K for 4.5 ps, cooled it to 1400 K in 9 ps and then to 100 K, and relaxed it. r²SCAN at 500 eV (PAW, Γ point, dipole correction) then relaxed it for up to 12 steps, towards 0.12 eV/Å. Atoms tagged 0 stayed where the potentials put them, and those tagged 2 moved as one body. The undoped stacks' and crystalline oxides' values were calculated beforehand in the DFT code, with the same PAW files. A threshold shift is the vacuum step of a blank, which is the same stack with a layer of HfO₂, less this stack's.", "check_against_measurements": "This method missed its check: for six elements, differences between mean shifts were 0.32 V off, where 0.25 was allowed and predicting no change gives 0.44. That supports a large change's direction, and not its size. The other quantities are unchecked. No measured shift was compared for Ge. Measured with Y alone, in other stacks: −0.14 V for 0.1 nm of its oxide, and −0.22 V for 0.7 nm (Zheng et al., IEEE Transactions on Electron Devices, 2022).", "limits": "There is no silicon channel, gate metal or fixed charge, and the layer was put at the interface by hand. The potentials have no explicit long-range electrostatics. PET-MAD's energies favour large dipoles more than r²SCAN's do, so it probably exaggerates differences between layers. The slab's free faces can set its gap. The melt's height is fixed by an assumed volume for each oxide, which the added thickness mostly repeats.", "note": "This is one small glass. Its step scatters from glass to glass by 0.6 to 1.2 V, depending on the layer, so only the mean of many is a prediction. A state's shares are as the DFT code divides it among the atoms, and another division would give other shares.", "zero_of_the_shifts": "The blank only adds HfO₂ to HfO₂, which should shift nothing, yet its vacuum step lies 0.26 ± 0.05 V from that of the stack with no layer, for an unknown cause. So the zero of these shifts is unsure by about that much, and those from the blank were mostly more negative than the measured ones. This layer's mean shift is negative from the blank and positive from the stack with no layer, so the calculation doesn't show which way it moves a threshold.", "threshold_shift_of_all_cells_V": {"mean": -0.084, "standard_error": 0.071, "cells": 126, "mean_from_the_stack_with_no_layer": 0.177}, "r2SCAN": {"vacuum_step_hafnia_less_silica_eV": -0.543, "slab_gap_eV": 4.174, "highest_filled_state_shares": {"O": 0.95, "Si": 0.0, "Hf": 0.05, "Ge": 0.0, "Y": 0.0}, "lowest_empty_state_shares": {"O": 0.63, "Si": 0.04, "Hf": 0.04, "Ge": 0.24, "Y": 0.06}, "threshold_shift_V": -1.146, "largest_force_left_eV_per_angstrom": 0.09, "dopants": {"Ge": {"effective_coordination_number": 3.93, "oxygen_bond_angstrom": 1.764, "share_of_its_oxygens_on_Si": 0.11, "share_of_its_oxygens_on_Hf": 0.44}, "Y": {"effective_coordination_number": 4.5, "oxygen_bond_angstrom": 2.238, "share_of_its_oxygens_on_Si": 0.0, "share_of_its_oxygens_on_Hf": 0.6}}, "Si_O_Si_bridges": 47, "oxygens_on_one_Si": 2, "O_O_bonds": 0}, "structure_from_the_learned_potentials": {"cell_angstrom": [10.5, 10.5, 29.0], "elements": "O O O O O O O O O Si O O Si Si O Si Si Si O O O O O O O Si O O O O O Si O O O O O O O O O O Si Si Si O Si O O O Si O O O Si Si O O Si Si Si O Si O Si Si O O Si O Si Si O Hf O O O O O O O Hf Hf O O O Hf Hf O Hf O O O Hf Hf O Hf O O O Hf O O O O O O Hf O O O O Hf O O Hf O Hf Hf O O O O Hf O Hf O O O O O Hf O Hf Hf O Hf Hf O Hf O Hf O O Ge O O Ge Ge O O O Ge O Y O O O O O O O O Ge O Ge Y", "tags": "10010001001010111010110111011000110111100011001000000010111011111011000022212112122111212112221111111212121121222111112212211211122222122122212211111111111111111111111", "positions_angstrom": [[4.954, 3.674, 10.4], [7.977, 2.748, 6.807], [0.426, 9.484, 7.389], [3.924, 0.086, 15.518], [2.584, 2.646, 5.679], [4.185, 0.449, 6.14], [9.515, 9.741, 5.202], [1.671, 5.828, 9.83], [2.039, 4.202, 7.706], [7.746, 1.691, 8.002], [2.629, 7.124, 11.956], [6.371, 1.012, 7.546], [2.492, 1.265, 9.396], [0.568, 9.525, 5.763], [5.764, 4.372, 12.832], [5.318, 5.07, 9.649], [1.586, 5.984, 11.433], [9.56, 9.828, 8.177], [6.247, 10.273, 10.262], [1.297, 8.131, 5.265], [8.693, 6.246, 9.932], [1.333, 0.397, 10.122], [8.597, 4.931, 5.565], [8.586, 8.168, 11.73], [7.478, 2.054, 9.584], [2.322, 2.972, 11.756], [0.085, 3.268, 6.177], [8.052, 5.653, 12.31], [5.781, 6.079, 10.892], [8.351, 9.051, 7.422], [9.152, 0.88, 8.007], [5.559, 10.349, 6.798], [3.947, 0.612, 9.643], [0.074, 6.395, 11.815], [2.138, 6.81, 7.441], [2.52, 9.842, 12.144], [9.571, 9.424, 9.731], [6.256, 1.923, 11.979], [1.889, 4.501, 12.058], [9.245, 4.48, 8.149], [2.243, 1.184, 7.832], [7.773, 6.522, 7.516], [9.021, 6.622, 11.46], [3.452, 8.541, 11.958], [9.147, 3.828, 6.641], [1.614, 5.299, 5.383], [5.19, 3.177, 11.92], [8.038, 7.598, 5.18], [1.598, 0.23, 5.43], [6.657, 4.666, 8.776], [1.607, 3.85, 6.187], [4.051, 5.562, 8.699], [10.165, 6.702, 6.545], [6.602, 9.758, 5.659], [7.027, 1.072, 10.798], [1.216, 6.734, 6.106], [10.472, 9.989, 12.194], [4.466, 8.763, 13.204], [4.872, 9.781, 9.572], [2.69, 1.112, 6.262], [6.436, 5.795, 12.416], [5.403, 5.238, 16.346], [9.182, 9.596, 11.292], [4.204, 8.632, 10.502], [1.296, 0.277, 11.747], [8.066, 5.465, 8.697], [1.352, 1.798, 12.338], [8.28, 0.419, 11.567], [8.619, 6.443, 6.144], [5.19, 9.317, 8.03], [2.451, 5.576, 8.454], [8.099, 9.102, 5.81], [5.529, 3.894, 22.003], [4.059, 7.394, 23.39], [2.764, 2.147, 23.765], [4.745, 3.793, 18.416], [5.206, 9.144, 23.816], [6.931, 5.581, 20.141], [9.932, 3.897, 18.111], [8.059, 3.896, 21.813], [7.239, 4.162, 17.909], [6.646, 5.644, 22.294], [1.395, 2.147, 22.29], [1.67, 2.152, 19.898], [9.449, 5.595, 19.975], [1.442, 10.418, 14.834], [1.396, 9.146, 22.288], [0.41, 5.663, 18.482], [10.457, 2.144, 23.817], [3.116, 0.252, 19.647], [4.249, 9.041, 19.901], [2.765, 9.149, 23.763], [2.763, 5.65, 23.764], [4.059, 0.394, 23.393], [8.377, 3.899, 19.652], [4.134, 1.995, 19.942], [3.163, 3.895, 19.68], [4.553, 0.278, 18.154], [2.128, 4.516, 18.009], [5.985, 2.215, 16.442], [5.745, 9.069, 18.454], [2.809, 7.396, 21.806], [1.803, 2.047, 16.753], [5.204, 5.643, 23.816], [2.065, 10.204, 17.836], [8.014, 5.647, 23.769], [7.071, 0.233, 18.185], [5.644, 1.941, 18.478], [0.279, 3.897, 22.004], [6.889, 9.108, 20.159], [0.28, 7.396, 22.003], [10.458, 9.146, 23.816], [9.31, 7.396, 23.396], [9.431, 2.188, 19.898], [6.926, 2.184, 20.059], [5.689, 5.658, 18.475], [1.764, 7.344, 18.177], [0.365, 9.042, 18.475], [4.058, 3.893, 23.394], [8.059, 0.396, 21.811], [10.141, 8.262, 14.162], [8.015, 2.148, 23.77], [8.061, 7.395, 21.811], [0.462, 2.206, 18.304], [1.64, 5.672, 20.197], [6.647, 2.146, 22.296], [3.76, 2.691, 12.473], [4.36, 7.244, 18.022], [4.221, 5.661, 19.983], [2.809, 0.396, 21.807], [5.531, 0.396, 22.004], [9.312, 0.394, 23.394], [0.28, 0.396, 22.0], [1.394, 5.647, 22.29], [3.07, 7.34, 19.734], [5.206, 2.145, 23.82], [6.647, 9.145, 22.293], [8.41, 0.414, 19.688], [5.533, 7.395, 22.002], [9.309, 3.895, 23.397], [8.015, 9.148, 23.768], [8.301, 7.354, 19.724], [2.807, 3.896, 21.809], [10.456, 5.646, 23.818], [9.898, 7.341, 15.694], [0.49, 6.089, 16.219], [1.667, 9.159, 20.145], [6.96, 8.009, 14.71], [2.349, 0.491, 16.222], [2.424, 2.716, 10.138], [10.012, 0.441, 18.252], [2.869, 7.822, 15.288], [4.128, 8.922, 14.93], [5.603, 8.439, 15.842], [7.315, 1.265, 14.713], [6.924, 7.374, 18.245], [10.22, 8.975, 16.481], [9.703, 7.321, 18.224], [9.417, 9.13, 19.93], [7.61, 3.493, 14.895], [8.157, 7.024, 15.587], [6.184, 6.876, 13.573], [7.326, 9.606, 14.199], [10.282, 9.887, 14.892], [9.328, 0.802, 14.985], [6.574, 3.909, 16.187], [2.95, 6.177, 16.547]]}, "structure_after_r2SCAN": {"cell_angstrom": [10.5, 10.5, 29.0], "elements": "O O O O O O O O O Si O O Si Si O Si Si Si O O O O O O O Si O O O O O Si O O O O O O O O O O Si Si Si O Si O O O Si O O O Si Si O O Si Si Si O Si O Si Si O O Si O Si Si O Hf O O O O O O O Hf Hf O O O Hf Hf O Hf O O O Hf Hf O Hf O O O Hf O O O O O O Hf O O O O Hf O O Hf O Hf Hf O O O O Hf O Hf O O O O O Hf O Hf Hf O Hf Hf O Hf O Hf O O Ge O O Ge Ge O O O Ge O Y O O O O O O O O Ge O Ge Y", "tags": "10010001001010111010110111011000110111100011001000000010111011111011000022212112122111212112221111111212121121222111112212211211122222122122212211111111111111111111111", "positions_angstrom": [[4.906, 3.563, 10.31], [7.977, 2.748, 6.807], [0.426, 9.484, 7.389], [3.71, -0.5, 15.473], [2.584, 2.646, 5.679], [4.185, 0.449, 6.14], [9.515, 9.741, 5.202], [1.635, 5.751, 9.81], [2.039, 4.202, 7.706], [7.746, 1.691, 8.002], [2.556, 7.034, 11.899], [6.371, 1.012, 7.546], [2.479, 1.186, 9.4], [0.568, 9.525, 5.763], [5.797, 4.117, 12.731], [5.291, 4.994, 9.632], [1.522, 5.886, 11.41], [9.56, 9.828, 8.177], [6.298, 10.139, 10.187], [1.297, 8.131, 5.265], [8.652, 6.237, 9.94], [1.34, 0.275, 10.111], [8.597, 4.931, 5.565], [8.514, 8.105, 11.703], [7.495, 1.988, 9.602], [2.232, 2.871, 11.743], [0.085, 3.268, 6.177], [7.987, 5.58, 12.31], [5.707, 5.96, 10.907], [8.351, 9.051, 7.422], [9.152, 0.88, 8.007], [5.559, 10.349, 6.798], [3.95, 0.561, 9.661], [0.011, 6.276, 11.765], [2.138, 6.81, 7.441], [2.544, 9.76, 12.136], [9.536, 9.394, 9.717], [6.092, 1.695, 11.862], [1.815, 4.405, 12.051], [9.245, 4.48, 8.149], [2.243, 1.184, 7.832], [7.773, 6.522, 7.516], [8.961, 6.561, 11.485], [3.42, 8.419, 11.925], [9.147, 3.828, 6.641], [1.614, 5.299, 5.383], [5.117, 2.998, 11.818], [8.038, 7.598, 5.18], [1.598, 0.23, 5.43], [6.657, 4.666, 8.776], [1.607, 3.85, 6.187], [4.051, 5.562, 8.699], [10.165, 6.702, 6.545], [6.602, 9.758, 5.659], [7.018, 0.953, 10.762], [1.216, 6.734, 6.106], [10.47, 9.812, 12.162], [4.416, 8.497, 13.188], [4.865, 9.72, 9.576], [2.69, 1.112, 6.262], [6.365, 5.586, 12.392], [5.126, 4.497, 16.228], [9.15, 9.509, 11.278], [4.192, 8.559, 10.481], [1.283, 0.147, 11.742], [8.066, 5.465, 8.697], [1.284, 1.675, 12.325], [8.24, 0.318, 11.616], [8.619, 6.443, 6.144], [5.19, 9.317, 8.03], [2.451, 5.576, 8.454], [8.099, 9.102, 5.81], [5.267, 3.062, 21.859], [3.797, 6.563, 23.246], [2.502, 1.316, 23.622], [4.532, 2.982, 18.292], [4.944, 8.312, 23.672], [6.686, 4.763, 20.015], [9.705, 3.085, 17.979], [7.797, 3.064, 21.669], [7.042, 3.49, 17.766], [6.384, 4.812, 22.15], [1.133, 1.316, 22.147], [1.415, 1.345, 19.766], [9.215, 4.788, 19.828], [1.285, 9.656, 14.746], [1.134, 8.314, 22.144], [0.181, 4.858, 18.327], [10.195, 1.312, 23.673], [2.876, -0.558, 19.53], [3.999, 8.224, 19.764], [2.502, 8.317, 23.619], [2.501, 4.818, 23.62], [3.797, -0.438, 23.249], [8.136, 3.106, 19.522], [3.885, 1.187, 19.8], [2.919, 3.091, 19.524], [4.292, -0.534, 18.025], [1.947, 3.791, 17.842], [5.862, 1.506, 16.332], [5.489, 8.262, 18.304], [2.547, 6.564, 21.662], [1.525, 1.317, 16.671], [4.942, 4.812, 23.672], [1.798, 9.451, 17.732], [7.752, 4.815, 23.626], [6.818, -0.572, 18.037], [5.394, 1.114, 18.334], [0.017, 3.065, 21.86], [6.652, 8.309, 20.012], [0.018, 6.565, 21.859], [10.196, 8.314, 23.672], [9.048, 6.564, 23.252], [9.166, 1.377, 19.774], [6.671, 1.37, 19.9], [5.427, 4.868, 18.368], [1.517, 6.567, 18.027], [0.117, 8.235, 18.374], [3.796, 3.062, 23.25], [7.797, -0.436, 21.667], [9.906, 7.619, 14.03], [7.753, 1.316, 23.627], [7.799, 6.563, 21.668], [0.167, 1.366, 18.212], [1.381, 4.85, 20.042], [6.384, 1.314, 22.152], [3.682, 2.599, 12.423], [4.107, 6.444, 17.892], [3.969, 4.853, 19.862], [2.547, -0.436, 21.663], [5.269, -0.436, 21.86], [9.05, -0.437, 23.25], [0.018, -0.436, 21.856], [1.132, 4.816, 22.146], [2.815, 6.534, 19.594], [4.944, 1.313, 23.676], [6.385, 8.314, 22.149], [8.137, -0.416, 19.558], [5.271, 6.563, 21.859], [9.047, 3.063, 23.253], [7.753, 8.316, 23.625], [8.058, 6.539, 19.586], [2.544, 3.064, 21.665], [10.194, 4.814, 23.674], [9.719, 6.639, 15.552], [0.3, 5.362, 16.005], [1.424, 8.334, 20.011], [6.83, 7.487, 14.806], [2.115, -0.215, 16.156], [2.343, 2.633, 10.13], [9.72, -0.389, 18.138], [2.836, 7.139, 15.143], [3.997, 8.359, 14.896], [5.45, 7.919, 15.902], [7.264, 0.699, 14.658], [6.672, 6.567, 18.125], [10.037, 8.24, 16.362], [9.468, 6.519, 18.075], [9.171, 8.304, 19.819], [7.405, 2.906, 14.774], [7.974, 6.375, 15.55], [5.967, 6.524, 13.61], [7.257, 9.05, 14.284], [10.101, 9.219, 14.818], [9.272, 0.208, 14.973], [6.356, 3.232, 16.082], [2.724, 5.435, 16.362]]}, "run_times": ["melt and quench of 2 cells with the learned potential PET-MAD, 64 runs (167 atoms): 2,322 to 6,673 s each on 4 vCPUs (AMD EPYC, Intel Xeon).", "r²SCAN relaxation, 127 runs (167 atoms): 107 to 737 s each on 16 vCPUs (AMD EPYC, Intel Xeon).", "HSE06 single point, 4 runs (167 atoms): 471 to 529 s each on 16 vCPUs (AMD EPYC)."]}